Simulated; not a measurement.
{"formula": "K3RuO4F", "space_group": "I4/mcm", "property": "band gap", "method": {"name": "HSE06, without phonons or spin–orbit coupling", "program": "dft", "known_error": "In our one test on a magnet of a 4d or 5d metal HSE06's gap was about 2 eV wider than the measured one, and in 44 magnetic insulators of 3d metals it missed by 0.7 eV on average."}, "notes": ["Excitations within a partly filled d shell can absorb light far below this gap.", "An atomic sphere holds only a third to three quarters of a 4d or 5d ion's spin.", "Coordinates of k are in the reciprocal axes of the conventional cell.", "The remaining notes are on the crystal's structure and ground state.", "r²SCAN can choose the wrong magnetic order, or give one to a crystal that really has none."], "caution": "The crystal's structure or ground state is in some doubt; see the notes after the results.", "structure": {"cell": {"a": 7.222, "c": 11.99}, "sites": [["K", "4a", 0, 0, 0.25], ["K", "8h", 0.1827, 0.6827, 0], ["Ru", "4b", 0, 0.5, 0.25], ["O", "16l", 0.1379, 0.6379, 0.3394], ["F", "4c", 0, 0, 0]], "relaxed_in": "r²SCAN", "starting_structure": "a calculated one from the Open Quantum Materials Database"}, "values": {"band_gap_eV": 2.7, "gap_type": "indirect", "valence_top_at": "zone-boundary point k = (0.5, 0, 0.5)", "conduction_bottom_at": "Γ", "least_direct_gap_eV": 2.73, "least_direct_gap_at": "zone-boundary point k = (0.5, 0, 0.5)", "sizes_of_the_largest_moments_within_atomic_spheres_μB": {"Ru": 0.83, "O": 0.18}}, "ground_state": {"method": "r²SCAN", "program": "dft", "energy_above_hull_meV_per_atom": 29, "band_gap_eV": 1.36, "magnetic_order": "antiferromagnetic"}, "notes_on_the_results": {"notes": ["The remaining notes are on the crystal's structure and ground state.", "The ground state leaves out spin–orbit coupling, which is strong on Ru, and can change or remove the moments, and with them the order and any gap."]}, "run_times": {"this_property": ["HSE06 single point with band energies (18 atoms, 3×3×3 k-mesh, bands at 6 k-points, spin-polarised): 65 s on 16 vCPUs (Intel Xeon)."]}}